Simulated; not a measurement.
{"formula": "CdZnSeS", "space_group": "R3m", "property": "effective masses", "method": {"name": "r²SCAN without spin–orbit coupling or phonons, as the bare bands' conductivity masses, averaged over each edge's carriers at 300 K", "program": "The DFT code and BoltzTraP2 26.3.1", "known_error": "In our tests against HSE06 with spin–orbit coupling, r²SCAN's mean masses were 8% off for the electrons of 12 semiconductors and 13% off for the holes of nine, which were mostly too light."}, "notes": ["A carrier's mass is the harmonic mean over directions.", "The distance to the next band is the least at one k-point, among the states within 0.1 eV of the edge.", "Spin–orbit coupling splits a degenerate valence top, and can make the holes' density-of-states mass lighter.", "The remaining notes are on the crystal's structure and ground state.", "The gap in r²SCAN is typically 20 to 30% too narrow, by our tests."], "structure": {"cell": {"a": 4.045, "c": 20.293}, "sites": [["Cd", "3a", 0, 0, 0], ["Zn", "3a", 0, 0, 0.4908], ["Se", "3a", 0, 0, 0.6111], ["S", "3a", 0, 0, 0.1246]], "relaxed_in": "r²SCAN", "starting_structure": "a calculated one from the Alexandria database"}, "values": {"electron_mass_mₑ": 0.15, "electron_masses_by_direction_mₑ": {"in the ab plane": 0.15, "along c": 0.16}, "electron_density_of_states_mass_mₑ": 0.14, "effective_density_of_conduction_states_at_300_K_per_cm3": 1.4e+18, "conduction_bottom_at": "Γ", "distance_to_the_next_conduction_band_eV": 1.98, "hole_mass_mₑ": 0.74, "hole_masses_by_direction_mₑ": {"in the ab plane": 0.53, "along c": 3.0}, "hole_density_of_states_mass_mₑ": 1.7, "effective_density_of_valence_states_at_300_K_per_cm3": 5.6e+19, "valence_top_at": "Γ", "distance_to_the_next_valence_band_eV": 0.0}, "ground_state": {"method": "r²SCAN", "program": "dft", "energy_above_hull_meV_per_atom": 86, "magnetic_order": "none"}, "notes_on_the_results": {"notes": ["Two bands meet at the valence top."]}, "run_times": {"this_property": ["r²SCAN single point with band energies, 6 runs (4 atoms, 108 k-points): from 6 s (bands at 58 k-points) to 12 s (bands at 320 k-points) on 4 vCPUs (AMD EPYC), summing to 55 s.", "BoltzTraP2, band interpolation and Boltzmann transport (4 atoms, 3 bands, 574 irreducible k-points): 40 s on 4 vCPUs (AMD EPYC).", "Together these used 6.3 vCPU-minutes."]}}